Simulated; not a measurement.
{"formula": "Rh2S3", "space_group": "Pbcn", "property": "relaxed structure and ground state", "method": {"name": "revPBE+D3", "program": "dft", "in_general": "The crystal is relaxed with density functional theory in a plane-wave PAW code, using revPBE+D3, with spin. That is revPBE, a GGA functional, with the D3(BJ) correction for dispersion forces. DFT starts from a learned potential's guess (PET-MAD or PET-OMat) where that lies near the starting structure, and from the starting structure too where the guess goes far. A few collinear magnetic orders are tried wherever a moment survives, and the relaxation keeps the starting symmetry unless such an order lowers it. All this is at 0 K, for perfectly ordered crystals, without zero-point energy, spin–orbit coupling or a Hubbard U."}, "values": {"volume_Å3_per_atom": 15.21, "density_g_per_cm3": 6.59, "formation_energy_eV_per_atom": -0.606, "band_gap_eV": 0.28, "least_direct_gap_eV": 0.28, "magnetic_order": "none"}, "structure": {"cell": {"a": 8.401, "b": 5.951, "c": 6.086}, "sites": [["Rh", "8d", 0.108, 0.2485, 0.0325], ["S", "4c", 0, 0.5476, 0.25], ["S", "8d", 0.1523, 0.1091, 0.3934]], "relaxed_in": "revPBE+D3", "starting_structure": "a measured one from the Crystallography Open Database", "before_relaxation": {"space_group": "Pbcn", "cell": {"a": 8.462, "b": 5.985, "c": 6.138}, "sites": [["Rh", "8d", 0.1065, 0.2483, 0.0338], ["S", "4c", 0, 0.5475, 0.25], ["S", "8d", 0.1518, 0.1094, 0.393]]}}, "measured": ["Measured at an unlisted temperature: a = 8.462 Å, b = 5.985 Å and c = 6.138 Å (Parthé et al., Acta Crystallographica, 1967; COD 9007492). The relaxed volume is 2.1% smaller. In the measured cell, the relaxed fractional coordinates put every atom within 0.02 Å of its measured place."], "notes_on_the_results": {"notes": ["Relaxed Rh₂S₃: space group Pbcn, 20 atoms in the primitive cell, 15.21 Å³ per atom, 6.59 g/cm³", "Neighbours: Rh has 6 S at 2.29 to 2.40 Å [RhS₆ octahedron, angles 79 to 109°]. S1 has 4 Rh (2 at 2.29 and 2 at 2.40 Å). S2 has 4 Rh (1 at 2.32, 1 at 2.34 and 2 at 2.38 Å). The shortest Rh–Rh distance is 3.21 Å.", "Formation energy: −0.606 eV per atom, from fcc Rh (space group Fm-3m) and orthorhombic S₈ (space group Fddd).", "Magnetism: no moments survive from a start with parallel spins.", "Band gap (revPBE+D3): 0.28 eV, direct, at Γ. The conduction bands are as low at a point near k = (0, 0.14, 0), to within 0.01 eV. Here k is in the reciprocal axes of the conventional cell."]}, "run_times": {"this_calculation": ["revPBE+D3 single point, 5 runs (20 atoms): from 4 s (36 k-points, light settings) to 17 s (36 k-points, spin-polarised) on 4 vCPUs (AMD EPYC), summing to 53 s.", "revPBE+D3 relaxation (20 atoms, 72 k-points, 5 steps): 15 s on 16 vCPUs (AMD EPYC).", "revPBE+D3 single point with band energies (20 atoms, 72 k-points, bands at 108 k-points): 9 s on 16 vCPUs (AMD EPYC).", "revPBE+D3 single point with band energies (20 atoms, 72 k-points, bands at 11 k-points): 9 s on 4 vCPUs (AMD EPYC).", "s-dftd3, D3 dispersion energies at several volumes (20 atoms): 1 s on 4 vCPUs (AMD EPYC).", "Together these used 11 vCPU-minutes."]}}